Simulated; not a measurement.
{"title": "A matched pair for the selective deposition of Ru: Ru(acac)₂(CO)₂, with no inhibitor, on Ru(0001) and on SiO₂", "precursor": "Ru(acac)₂(CO)₂ [bis(acetylacetonato)dicarbonylruthenium]", "co-reactant": "H₂ [hydrogen]", "series": ["Selective deposition: Ru(acac)₂(CO)₂ [bis(acetylacetonato)dicarbonylruthenium], with no inhibitor, on two surfaces. The first is each member in turn, and the second is amorphous SiO₂ with 4.1 OH per nm²", "Selective deposition: each precursor, with no inhibitor, on two surfaces. The first is bare Ru(0001), and the second is amorphous SiO₂ with 4.1 OH per nm²", "Selective deposition: Ru(acac)₂(CO)₂ [bis(acetylacetonato)dicarbonylruthenium], with no inhibitor, on two surfaces. The first is bare Ru(0001), and the second is each member in turn"], "method": "Plane-wave PAW DFT, on periodic slabs. Learned potentials quenched any glass and proposed the poses and paths, and r²SCAN+rVV10 refined the lowest, so it gives the structures, bond lengths and charges. The other functionals' energies are single points on those structures, with hybrids only where the slab has a gap. A lower pose or path may exist, and only a few sorts of first reaction were searched.", "known_errors": "Such calculations failed our test of whether they predict a measured selectivity. A kinetic rule, which we fixed beforehand, turned their energies into a call of growth on one surface, on the other, or with no selectivity. It was right for 22 of 50 published cases (44%), where always saying “no selectivity” is right for 25. Of the 25 selective cases it got 6 and had 3 backwards, and it called 9 of the other 25 selective. Where all the functionals agreed it was right for 19 of 38. On 24 further cases it got 11, as does that same guess. This tests the slabs, the energies and that rule together, and says nothing of any one energy's accuracy. The simpler comparisons of rates that are given here weren't tested themselves, and neither they nor the methods' agreement should be read as a forecast of whether or where a film grows. Each surface is one small, ideal patch, which is taken to stay as it is. A rate is that of the most reactive site that was found, however scarce, so a face with few such sites can seem as reactive as one with many. Steps, grain boundaries, dirt, later reactions, the precursor's decomposition in the gas and the growth of nuclei are left out, so a ratio of first steps' rates isn't a film's selectivity. This method's transition states missed our check against measurements: r²SCAN+rVV10 put 18 of 19, mostly of small molecules on silicon and metals, lower against the gas than experiments do, and was off by 0.38 eV on average (76% of their mean size, or 3.7 decades in a rate at 250 °C), and rev-vdW-DF2 by 0.30 eV (59%). A second check judged r²SCAN+rVV10's mean errors by pass marks that we fixed beforehand. Its measurements are mostly of small molecules, and its desorptions mostly of weakly bound ones, near 200 K. The 55 free-energy barriers to desorption from metals were 22% off, mostly too high, which passes, but is no better than guessing one value for all (rev-vdW-DF2 was 30% off, mostly too low, and misses). Without Au and Ag r²SCAN+rVV10's error is 32%, which would miss. The 31 on bare oxides and graphite were 18% off, which passes (rev-vdW-DF2 was 29% off, and misses). The 20 prefactors of desorption were 1.5 decades off, mostly too high, which only just passes, but is no better than guessing one value for all. The 16 free-energy barriers to a first reaction on metals were 26% off, mostly too low, which misses (rev-vdW-DF2 was 26% off, mostly too low, and misses). The 14 free-energy barriers to a layer's decomposition on metals were 51% off, mostly too high, which misses, and is no better than guessing one value for all (rev-vdW-DF2 was 50% off, and misses). The worst was four times too high, in a perfect layer that left its fragments no free site, and 3 more layers gave no value. The 10 chances that a precursor reacts at a collision were 4.2 decades off, too high in 8, which misses, and is no better than guessing one value for all (rev-vdW-DF2 was 4.0 decades off, too high in 8, and misses). About half of those references are our estimates from the dose that saturates a face, whereas the calculation is for its best site. The 12 chances that H₂ or CH₄ reacts at a collision with a metal were 1.6 decades off, too high in 12, which passes (rev-vdW-DF2 was 1.0 decades off, too high in 10, and passes). The 43 full layers' densities were 27% off, which misses. On metals the outcome was right for 42 of 43 molecules that react on heating, and 18 of 27 that leave whole, which misses. Another 5 of its slowest cases hadn't ended. No rate was checked for a precursor of Mo, Ru or Hf, on a native oxide, or for any precursor on a layer. The SiO₂ slab isn't in its lowest form. The values here count from the slab as it was prepared, unless they say otherwise.", "definitions": "Energies are electronic ones, in eV, with no zero-point term. A binding energy, a top and a reaction energy count from the surface and the molecule apart, and are negative where they lie lower. A reaction's top is its highest saddle, or what stands in for one, and its products may lie higher still. Its barrier is that top above the whole molecule's bound state, as it's given. No barrier was searched between that state and the gas or a path's start, so the desorption barrier is taken as the binding's size. A reaction's values are those of the site where its path was followed, and its product may lie lower at another. A table of the fastest reaction's rates takes each method's own fastest at each temperature. A star marks what is bound to the surface, and ·H a molecule or ligand that has taken up a hydrogen.", "rates": {"about": "Rates are by transition-state theory, from each named method's energies on r²SCAN+rVV10's structures, with a value for each temperature. The spread is the range of the methods' logarithms. rev-vdW-DF2 and optB88-vdW are close kin, so their agreement shows little. Gases are ideal, with their translation, rigid rotation, symmetry number and spin. Calculated vibrations are r²SCAN+rVV10's harmonic ones, of the whole molecule and of the surface's light atoms that it engages. A small imaginary one counts as real, and any under 50 cm⁻¹ is raised to that. Estimated vibrations come from a rule of ours, which turns a gas's rigid motions into soft vibrations and is fitted to calculated ones, so their prefactors are only typical ones. On 919 calculated states, most of them outside that fit, it misses the free energy's thermal part by 12% on average (about 13-fold in a rate at 280 °C), and by far more with bulky ligands, so it's shifted to match a like calculated state where there is one. Every site is taken to cover 0.2 nm², to match the calculated one, to ignore its neighbours and to trap each molecule that strikes it while it's empty. Desorption follows from that by detailed balance. “At once” marks a constant over kT/h, about 10¹³ s⁻¹, where this theory fails and no spread is given. A reaction's rate is how fast an unreacted site is converted for good, if that were its only reaction. A product can fall back until its by-product leaves, or until a further step uses it up, which is assumed to take a second. Only the time that a site spends unreacted is counted, so a rate can exceed that step's. An H atom that splits off an arriving molecule on a metal is assumed not to return. The rate includes the wait for a molecule, so it can't exceed the collisions, and methods that all reach that limit may still differ on the barrier. Tunnelling, other conformers and a weakly bound molecule's free gliding are left out, so the spread isn't the whole error. These are single steps on an ideal face, and not rates of growth.", "celsius": [150, 250, 350], "pressures_Pa": {"precursor": 10, "co-reactant": 100}}, "surfaces": {"Ru(0001)": {"is": "bare Ru(0001)", "work_function_eV": {"r²SCAN+rVV10": 5.14}}, "SiO₂": {"is": "amorphous SiO₂ with 4.1 OH per nm²", "note": "This is one patch of 1.5 nm² of one glass, whose sites differ from each other and from other patches'. It has strained small rings, and hollows about 5 Å deep.", "slab's_band_edges_from_the_vacuum_eV": {"r²SCAN+rVV10": {"highest_filled": -8.15, "lowest_empty": -1.93}, "HSE06-D3(BJ)": {"highest_filled": -9.09, "lowest_empty": -1.75}}}}, "precursor_on_the_clean_surfaces": {"Ru(0001)": {"cell": "1.57 nm², 100 atoms before the gas, 3×3 k-points and 540 eV", "doubts": ["Some of these results are doubtful; see the notes after them."], "whole_molecule": {"held_by": "5 bonds between its C and the face's Ru, 3 bonds between its Ru and the face's Ru and 4 bonds between its O and the face's Ru", "shortest_distances_Å": {"its C to the face's Ru": 2.04, "its Ru to the face's Ru": 2.56, "its O to the face's Ru": 2.09}, "its_most_stretched_bond": "Ru–O, by 116%", "bader_charge_of_the_bound_molecule_e": -1.45, "binding_energy_eV": {"r²SCAN+rVV10": -4.32, "rev-vdW-DF2": -3.51, "optB88-vdW": -3.38, "spread": "0.94 eV (22%)"}, "vibrations": "calculated", "desorption": {"log10_prefactor_per_second_at_250_C": 20.9, "log10_rate_constant_per_second": {"r²SCAN+rVV10": [-31.3, -21.3, -14.5], "rev-vdW-DF2": [-21.7, -13.5, -8.0], "optB88-vdW": [-20.1, -12.2, -6.9], "spread": [11.2, 9.1, 7.6]}}}, "fastest_reaction_by_r²SCAN+rVV10_at_250_C": {"equation": "Ru(acac)₂(CO)₂ → C₁₂H₁₃O₆Ru* + H*, by C–H scission", "doubts": ["Some of these results are doubtful; see the notes after them."], "sort": "scission of one of its C–H bonds", "lengths_at_its_top_Å": {"C–H, parting": 1.4}, "bader_charge_of_the_gas's_atoms_at_its_end_e": -1.39, "reaction_energy_eV": {"r²SCAN+rVV10": -4.4, "rev-vdW-DF2": -3.51, "optB88-vdW": -3.37, "spread": "1.03 eV (23%)"}, "vibrations": "calculated and estimated", "log10_prefactor_per_second_at_250_C": 12.0, "notes_on_the_results": {"doubts": ["By r²SCAN+rVV10 at 250 °C its H could return within a second, so its rate holds only if that H is carried off.", "Its reaction energy is that of a lower form of the product, to which no way was calculated."]}}, "other_reactions": [{"equation": "Ru(acac)₂(CO)₂ → Ru(acac)₂(CO)* + CO*", "doubts": ["Some of these results are doubtful; see the notes after them."], "r²SCAN+rVV10": {"reaction_energy_eV": -4.27}, "notes_on_the_results": {"doubts": ["At 250 °C its product mostly falls back.", "Its reaction energy is that of a lower form of the product, to which no way was calculated."]}}, {"equation": "Ru(acac)₂(CO)₂ → Ru(acac)(CO)₂* + acac*", "doubts": ["Some of these results are doubtful; see the notes after them."], "r²SCAN+rVV10": {"reaction_energy_eV": -4.32}, "notes_on_the_results": {"doubts": ["At 250 °C its product mostly falls back.", "One of its bonds parts where no saddle was located, so its saddle is that of another stage.", "On its path the molecule comes near its periodic image, so the values include that contact.", "Its reaction energy is that of a lower form of the product, to which no way was calculated."]}}], "notes_on_the_results": {"doubts": ["The bound molecule has a bond far longer than in the gas (Ru–O, by 116%), so it's only loosely called whole. Its binding, and the barriers that count from it, are those of a molecule that has already opened or partly come apart."]}}, "SiO₂": {"cell": "1.45 nm², 101 atoms before the gas, 1×1 k-points and 540 eV", "doubts": ["Some of these results are doubtful; see the notes after them."], "whole_molecule": {"held_by": "2 hydrogen bonds between its O and the face's H", "shortest_distances_Å": {"its O to the face's H": 1.76}, "bader_charge_of_the_bound_molecule_e": 0.08, "binding_energy_eV": {"r²SCAN+rVV10": -1.33, "rev-vdW-DF2": -1.21, "optB88-vdW": -1.55, "HSE06-D3(BJ)": -1.38, "ωB97M-V": -1.39, "spread": "0.34 eV (26%)"}, "vibrations": "calculated", "desorption": {"log10_prefactor_per_second_at_250_C": 20.5, "log10_rate_constant_per_second": {"r²SCAN+rVV10": [5.7, 8.6, 10.5], "rev-vdW-DF2": [7.1, 9.7, 11.4], "optB88-vdW": [3.1, 6.4, 8.7], "HSE06-D3(BJ)": [5.1, 8.1, 10.0], "ωB97M-V": [5.0, 8.0, 10.0], "spread": [4.0, 3.3, 2.7]}}}, "fastest_reaction_by_r²SCAN+rVV10_at_250_C": {"equation": "O–H* + Ru(acac)₂(CO)₂ → O–Ru(acac)(CO)₂* + Hacac", "doubts": ["Its top is the highest structure on the lowest way through all that DFT's search calculated, and may be no true saddle.", "Its rate, and any one energy for its whole equation, let the by-product leave as the product takes its settled form, which has more bonds to the face. No barrier to that was searched for, so the rate is an upper limit.", "Some of these results are doubtful; see the notes after them."], "sort": "exchange of its acac with the face's O–H", "lengths_at_its_top_Å": {"O–H, parting": 1.04, "H–O, forming": 1.41, "Ru–O, forming": 2.68}, "reaction_energy_with_the_by_product_in_the_gas_eV": {"r²SCAN+rVV10": 0.19, "rev-vdW-DF2": 0.26, "optB88-vdW": 0.15, "HSE06-D3(BJ)": 0.15, "ωB97M-V": 0.14, "spread": "0.12 eV (63%)"}, "vibrations": "calculated", "log10_prefactor_per_second_at_250_C": 12.5, "notes_on_the_results": {"doubts": ["An approximate top stands in for its transition state, so its rate is rough.", "On its path the molecule comes near its periodic image, so the values include that contact."]}}, "other_reactions": [{"equation": "Ru(acac)₂(CO)₂ → Ru(acac)₂(CO)* + CO", "r²SCAN+rVV10": {"reaction_energy_with_the_by_product_in_the_gas_eV": 0.46}}], "notes_on_the_results": {"doubts": ["D3's coefficients for Ru switch near these structures, by a step of about 0.09 eV for each such atom, so HSE06-D3(BJ)'s values are less sure."]}}}, "co_reactant_on_the_clean_surface": {"Ru(0001)": {"cell": "1.01 nm², 64 atoms before the gas, 3×3 k-points and 510 eV", "doubts": ["Some of these results are doubtful; see the notes after them."], "whole_molecule": {"held_by": "2 bonds between its H and the face's Ru", "shortest_distances_Å": {"its H to the face's Ru": 1.7}, "its_most_stretched_bond": "H–H, by 28%", "bader_charge_of_the_bound_molecule_e": -0.07, "binding_energy_eV": {"r²SCAN+rVV10": -0.68, "rev-vdW-DF2": -0.51, "optB88-vdW": -0.43, "spread": "0.25 eV (37%)"}, "vibrations": "calculated", "desorption": {"log10_prefactor_per_second_at_250_C": 14.7, "log10_rate_constant_per_second": {"r²SCAN+rVV10": [7.1, 8.5, 9.5], "rev-vdW-DF2": [9.1, 10.2, 10.9], "optB88-vdW": [10.1, 11.0, 11.6], "spread": [3.0, 2.5, 2.1]}}}, "fastest_reaction_by_r²SCAN+rVV10_at_250_C": {"equation": "H₂ → H* + H*", "doubts": ["Some of these results are doubtful; see the notes after them."], "sort": "scission of its H–H bond", "lengths_at_its_top_Å": {"H–H, parting": 1.17}, "bader_charge_of_the_gas's_atoms_at_its_end_e": -0.56, "barrier_eV": {"r²SCAN+rVV10": 0.02, "rev-vdW-DF2": 0.03, "optB88-vdW": 0.04, "spread": "0.02 eV"}, "top_eV": {"r²SCAN+rVV10": -0.66, "rev-vdW-DF2": -0.48, "optB88-vdW": -0.38, "spread": "0.28 eV (42%)"}, "reaction_energy_eV": {"r²SCAN+rVV10": -1.38, "rev-vdW-DF2": -1.17, "optB88-vdW": -1.04, "spread": "0.34 eV (25%)"}, "vibrations": "calculated", "notes_on_the_results": {"doubts": ["By r²SCAN+rVV10 at 250 °C its H could return within a second, so its rate holds only if that H is carried off."]}}, "log10_rate_of_the_fastest_reaction_per_site_per_second": {"r²SCAN+rVV10": [6.3, 6.2, 6.2], "rev-vdW-DF2": [6.3, 6.2, 6.2], "optB88-vdW": [6.3, 6.2, 6.2], "spread": [0.0, 0.0, 0.0]}, "notes_on_the_results": {"doubts": ["The bound molecule has a bond far longer than in the gas (H–H, by 28%), so it's only loosely called whole."]}}}, "co_reactant_on_what_the_precursor_leaves_at_250_C": {"SiO₂": {"the_fragment": "It's the product of O–H* + Ru(acac)₂(CO)₂ → O–Ru(acac)(CO)₂* + Hacac. The fragment is taken as given. By r²SCAN+rVV10 at 250 °C and 10 Pa it forms at 10^-2.2 s⁻¹ for each site. That first reaction has doubts of its own. An atom that is called the face's may be the fragment's.", "cell": "1.45 nm², 119 atoms before the gas, 1×1 k-points and 540 eV", "doubts": ["Some of these results are doubtful; see the notes after them."], "whole_molecule": {"held_by": "2 bonds between its H and the face's Ru", "shortest_distances_Å": {"its H to the face's Ru": 1.74}, "its_most_stretched_bond": "H–H, by 13%", "bader_charge_of_the_bound_molecule_e": 0.06, "binding_energy_eV": {"r²SCAN+rVV10": -0.4, "rev-vdW-DF2": -0.38, "optB88-vdW": -0.48, "HSE06-D3(BJ)": -0.61, "ωB97M-V": -0.5, "spread": "0.23 eV (58%)"}, "vibrations": "calculated"}, "fastest_reaction_by_r²SCAN+rVV10_at_250_C": {"equation": "Ru(acac)(CO)₂* + H₂ → RuH(CO)₂* + Hacac", "doubts": ["Its top is the highest structure on the lowest way through all that DFT's search calculated, and may be no true saddle.", "Some of these results are doubtful; see the notes after them."], "sort": "transfer of its hydrogen to the fragment's acac", "lengths_at_its_top_Å": {"H–H, parting": 1.12, "H–O, forming": 1.25, "Ru–H, forming": 1.67}, "barrier_eV": {"r²SCAN+rVV10": 0.87, "rev-vdW-DF2": 0.82, "optB88-vdW": 0.88, "HSE06-D3(BJ)": 0.85, "ωB97M-V": 0.98, "spread": "0.16 eV (18%)"}, "top_eV": {"r²SCAN+rVV10": 0.47, "rev-vdW-DF2": 0.44, "optB88-vdW": 0.4, "HSE06-D3(BJ)": 0.23, "ωB97M-V": 0.48, "spread": "0.25 eV (53%)"}, "reaction_energy_with_the_by_product_in_the_gas_eV": {"r²SCAN+rVV10": 0.74, "rev-vdW-DF2": 0.67, "optB88-vdW": 0.89, "HSE06-D3(BJ)": 0.42, "ωB97M-V": 0.73, "spread": "0.47 eV (64%)"}, "desorption_barrier_of_the_by_product_eV": {"r²SCAN+rVV10": 1.38, "rev-vdW-DF2": 1.3, "optB88-vdW": 1.55, "HSE06-D3(BJ)": 1.33, "ωB97M-V": 1.43, "spread": "0.25 eV (18%)"}, "vibrations": "calculated", "log10_prefactor_per_second_at_250_C": 12.9, "notes_on_the_results": {"doubts": ["An approximate top stands in for its transition state, so its rate is rough."]}}, "log10_rate_of_the_fastest_reaction_per_site_per_second": {"r²SCAN+rVV10": [-2.6, -1.4, -0.6], "rev-vdW-DF2": [-2.2, -1.1, -0.4], "optB88-vdW": [-2.2, -0.8, 0.0], "HSE06-D3(BJ)": [0.3, 0.9, 1.3], "ωB97M-V": [-2.6, -1.5, -0.7], "spread": [2.9, 2.4, 2.0]}, "notes_on_the_results": {"doubts": ["The face has rearranged under the bound molecule, in that 1 of its Ru–O bonds parted. The binding includes that, and no barrier to it was searched for.", "D3's coefficients for Ru switch near these structures, by a step of about 0.09 eV for each such atom, so HSE06-D3(BJ)'s values are less sure."]}}}, "comparison": {"about": "These are calculated steps on ideal slabs, and no forecast of whether or where a film grows, even where the methods agree. A rule that we built on such steps called 22 of 50 published cases of selective deposition rightly (44%), where always saying “no selectivity” gets 25. What follows comes from the same states as the rates above. The precursor's uptake is how often an empty site gains it for at least a second. Where the bound molecule stays that long, every collision is assumed to count, less any that a calculated saddle before that state turns back. Otherwise it's the collisions times the chance of its likeliest reaction that leaves its central atom there. It has a range where a product can fall back or carry that atom off, or where the whole molecule, if it ignored its neighbours, would fill most sites but leaves within a second, as the further step that uses that state up takes a second or no time. Where r²SCAN+rVV10 has a by-product leave within that second, its calculated exit is the further step, and gives no range.", "log10_of_the_precursor's_uptake_on_Ru(0001)_over_that_on_SiO₂": {"r²SCAN+rVV10": [5.9, 6.3, 6.6], "rev-vdW-DF2": [6.8, 7.0, 7.2], "optB88-vdW": ["0.0 to 3.0", 3.4, 4.1], "spread": [6.8, 3.6, 3.1]}, "at_250_C": "By r²SCAN+rVV10, on Ru(0001) the precursor binds by 4.3 eV and stays, and is assumed to be taken up at every collision, which is an upper limit, as any barrier on its way in is left out. On Ru(0001) its bound state already has a bond far longer than in the gas, and so is partly reacted. On SiO₂ the precursor is taken up by reacting (O–H* + Ru(acac)₂(CO)₂ → O–Ru(acac)(CO)₂* + Hacac), at very roughly 10^-2 s⁻¹. On SiO₂ the top is approximate, so the rate is rough. On SiO₂ part of that reaction's way has no calculated top, so the rate may be too high. Its calculated uptake is at least tenfold faster on Ru(0001) by all 3 methods. It's over 1 s⁻¹ on both by optB88-vdW."}}